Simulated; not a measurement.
{"material": "amorphous Sr₀.₈Al₀.₂O₀.₆₇N₀.₂₉ on 4H-SiC", "family": "amorphous insulators on GaN and silicon carbide", "design": {"channel": "4H-SiC", "host": "Sr", "guest": "Al", "share": 0.2, "nitrogen": 0.3}, "what": "one cell of amorphous Sr₀.₈Al₀.₂O₀.₆₇N₀.₂₉", "formula": "Al11Sr44N15O38", "method": "Quenched from the melt with the learned potential PET-MAD, which also gave the vibrations, and relaxed with its cell in r²SCAN (our DFT code). The gap with vibrations is from one snapshot, so its difference from the gap at rest is noisy. A gap is at Γ. It passes over one filled level for every 20 anions, and up to as many empty ones that are spread over fewer than ten atoms. The optical permittivity is from r²SCAN in VASP.", "check_against_measurements": {"summary": "Barriers for holes were compared with 18 photoemission values from three groups, mostly of simple oxides on GaN. A change of insulator within one group's values was 0.63 eV off, against 1.03 eV for predicting no change, but among the metal oxides alone it was hardly better than predicting no change. Barriers for electrons failed the same check (1.6 eV off, no better than no change), and oxynitrides, the interface's own dipole and the other properties are unchecked.", "properties": {"barrier for holes": {"bar": "missed, with an error in a change of 0.63 eV, where 0.5 was allowed and predicting no change gives 1.03", "least_change_taken_as_resolved": "0.65 eV"}}, "failed": {"barrier for electrons": "an error in a change of 1.63 eV, against a bar of 0.50 and 1.60 for predicting no change"}}, "known_limit": "Against 12 measured cases on GaN and SiC, ten of this method's conduction edges were within about 0.8 eV, as often high as low. MgO's was about 3 eV too low, and that of an oxide of Al and Ti 1.5 eV too high. So a change in the barrier for electrons between insulators was no better than predicting none.", "caveats": ["By our own rule, a cell is partly crystallised if its cations' strongest Bragg peak is over half a perfect crystal's. Glassy ones have 0.15 to 0.4 of it, and some lie between.", "The hybrid's gaps of these glasses can miss those of real films by about 2 eV either way. Silica's is 9.9 eV against a measured 8.9 (Afanas'ev and Stesmans, 2000), and MgO's barriers on GaN are 2.3 eV for holes and 0.1 for electrons, against a measured 1.2 and 2.8 (Supardan and colleagues, 2019)."], "quench_ps": 13.8, "partly_crystallised": false, "gap_ev": {"r2scan": 1.285, "hse06": 1.922, "dielectric_dependent_pbe0": 2.673, "dielectric_dependent_pbe0_with_vibrations": 2.629}, "cations": {"Al": {"anions_around": 3.909, "median_bond_angstrom": 1.823}, "Sr": {"anions_around": 5.114, "median_bond_angstrom": 2.567}}, "largest_force_left_ev_angstrom": 0.027, "structure_from_learned_potential": {"lattice_angstrom": [[12.751, 0.0, 0.0], [0.0, 12.751, 0.0], [0.0, 0.0, 12.751]], "sites_fractional": [["O", 0.7922, 0.6916, 0.5823], ["O", 0.9151, 0.1259, 0.5518], ["O", 0.404, 0.2835, 0.8911], ["Sr", 0.4977, 0.3793, 0.3789], ["N", 0.0352, 0.922, 0.5232], ["O", 0.6303, 0.0908, 0.1756], ["Sr", 0.4188, 0.6298, 0.4638], ["Sr", 0.0035, 0.7913, 0.9737], ["Sr", 0.856, 0.3243, 0.1609], ["O", 0.8147, 0.9412, 0.6202], ["Sr", 0.8012, 0.2347, 0.8697], ["Sr", 0.6446, 0.0276, 0.9967], ["N", 0.5314, 0.7812, 0.6234], ["Sr", 0.9219, 0.6404, 0.2122], ["Sr", 0.3116, 0.4383, 0.9303], ["Sr", 0.1045, 0.2547, 0.9731], ["Al", 0.1219, 0.6581, 0.3083], ["Sr", 0.4993, 0.1672, 0.7478], ["N", 0.095, 0.9174, 0.8232], ["O", 0.6601, 0.2794, 0.7489], ["Al", 0.4946, 0.5316, 0.1421], ["Al", 0.9063, 0.9879, 0.5259], ["Sr", 0.301, 0.5328, 0.2466], ["Sr", 0.8901, 0.9816, 0.8328], ["N", 0.0342, 0.2202, 0.1659], ["N", 0.2354, 0.1039, 0.9494], ["Sr", 0.6372, 0.381, 0.5947], ["O", 0.8364, 0.731, 0.0747], ["O", 0.7231, 0.0667, 0.8229], ["N", 0.8119, 0.3965, 0.4987], ["Al", 0.7704, 0.816, 0.9833], ["O", 0.685, 0.3765, 0.2912], ["O", 0.9173, 0.491, 0.1027], ["O", 0.1057, 0.3011, 0.4561], ["Sr", 0.6567, 0.9056, 0.7244], ["N", 0.4513, 0.4004, 0.1794], ["Al", 0.3424, 0.3106, 0.1605], ["N", 0.5711, 0.0554, 0.594], ["Sr", 0.9178, 0.7791, 0.6777], ["Al", 0.5301, 0.1614, 0.506], ["N", 0.7246, 0.3278, 0.0058], ["O", 0.1164, 0.6526, 0.914], ["O", 0.6472, 0.2338, 0.4591], ["Sr", 0.2742, 0.7101, 0.0171], ["Sr", 0.7236, 0.8179, 0.4674], ["Al", 0.3678, 0.1671, 0.9609], ["Al", 0.1163, 0.0165, 0.9287], ["O", 0.6182, 0.5809, 0.1108], ["Sr", 0.5154, 0.7745, 0.1797], ["O", 0.1077, 0.9419, 0.0531], ["Sr", 0.8955, 0.5791, 0.4819], ["N", 0.1511, 0.662, 0.1677], ["Sr", 0.6015, 0.2775, 0.1445], ["Sr", 0.1853, 0.8565, 0.205], ["O", 0.2367, 0.6585, 0.3873], ["O", 0.0816, 0.9908, 0.2901], ["Sr", 0.1609, 0.9952, 0.6595], ["Sr", 0.191, 0.7499, 0.767], ["O", 0.236, 0.3861, 0.1016], ["Sr", 0.7628, 0.8538, 0.2164], ["Sr", 0.1988, 0.11, 0.1666], ["Sr", 0.1553, 0.77, 0.5162], ["Sr", 0.9593, 0.3038, 0.5692], ["Al", 0.754, 0.3143, 0.3961], ["Sr", 0.9939, 0.1465, 0.3654], ["O", 0.5873, 0.8839, 0.3194], ["O", 0.0497, 0.7759, 0.3382], ["O", 0.1337, 0.415, 0.8816], ["O", 0.4545, 0.1145, 0.3987], ["Sr", 0.6406, 0.6259, 0.6588], ["O", 0.4729, 0.6073, 0.268], ["Al", 0.0064, 0.9052, 0.3776], ["Sr", 0.5799, 0.3798, 0.8864], ["O", 0.3846, 0.1903, 0.1], ["O", 0.999, 0.1023, 0.934], ["Sr", 0.4633, 0.0406, 0.2252], ["O", 0.3265, 0.4478, 0.4236], ["O", 0.8286, 0.2203, 0.3272], ["O", 0.4685, 0.0758, 0.9209], ["Sr", 0.9546, 0.0439, 0.1169], ["Sr", 0.1123, 0.3594, 0.2675], ["O", 0.2759, 0.2558, 0.2704], ["N", 0.8662, 0.9555, 0.3791], ["Sr", 0.1616, 0.496, 0.4985], ["N", 0.0698, 0.6218, 0.627], ["Sr", 0.5396, 0.6823, 0.9256], ["O", 0.4611, 0.2666, 0.5648], ["O", 0.6253, 0.5486, 0.8349], ["O", 0.6341, 0.8283, 0.0249], ["O", 0.0484, 0.546, 0.3474], ["O", 0.7872, 0.6946, 0.3307], ["Sr", 0.6617, 0.5609, 0.3186], ["Sr", 0.7398, 0.1333, 0.6357], ["Sr", 0.0309, 0.5347, 0.7909], ["Sr", 0.0898, 0.5137, 0.0458], ["O", 0.4067, 0.5864, 0.0458], ["Al", 0.409, 0.798, 0.6975], ["N", 0.2997, 0.8545, 0.6203], ["Sr", 0.7048, 0.077, 0.3476], ["O", 0.8214, 0.941, 0.0326], ["O", 0.3626, 0.8767, 0.1269], ["Sr", 0.7635, 0.5422, 0.0003], ["Sr", 0.4608, 0.9283, 0.5007], ["Sr", 0.3518, 0.9358, 0.9386], ["O", 0.5682, 0.5265, 0.4913], ["Sr", 0.295, 0.2545, 0.4542], ["N", 0.3789, 0.7656, 0.8366], ["N", 0.8166, 0.7969, 0.8492]]}, "structure_after_r2scan": {"lattice_angstrom": [[12.567, 0.004, -0.401], [0.004, 12.968, -0.182], [-0.401, -0.182, 12.335]], "sites_fractional": [["O", 0.8096, 0.6876, 0.5531], ["O", 0.9376, 0.1213, 0.5774], ["O", 0.3909, 0.2732, 0.8793], ["Sr", 0.5052, 0.3773, 0.3947], ["N", 0.0355, 0.9152, 0.5326], ["O", 0.6504, 0.0717, 0.1724], ["Sr", 0.4245, 0.6285, 0.5134], ["Sr", 0.025, 0.7852, 0.9933], ["Sr", 0.8489, 0.3218, 0.1832], ["O", 0.8125, 0.9447, 0.6104], ["Sr", 0.7963, 0.2305, 0.8882], ["Sr", 0.6384, 0.0098, 0.986], ["N", 0.5249, 0.7778, 0.6323], ["Sr", 0.905, 0.6499, 0.2158], ["Sr", 0.2721, 0.4142, 0.8808], ["Sr", 0.0857, 0.2518, 0.9729], ["Al", 0.1256, 0.6668, 0.303], ["Sr", 0.5053, 0.1635, 0.7545], ["N", 0.0893, 0.9062, 0.8344], ["O", 0.6569, 0.2767, 0.7619], ["Al", 0.4766, 0.521, 0.0958], ["Al", 0.9123, 0.9909, 0.5296], ["Sr", 0.3098, 0.5323, 0.2662], ["Sr", 0.8846, 0.9686, 0.8334], ["N", 0.0311, 0.2182, 0.1752], ["N", 0.2241, 0.1071, 0.9455], ["Sr", 0.6473, 0.4046, 0.6324], ["O", 0.8553, 0.6982, 0.0352], ["O", 0.7193, 0.0661, 0.8273], ["N", 0.8293, 0.3813, 0.5492], ["Al", 0.7771, 0.7944, 0.9643], ["O", 0.7008, 0.3851, 0.3154], ["O", 0.9195, 0.4823, 0.1302], ["O", 0.1085, 0.3151, 0.4717], ["Sr", 0.6537, 0.9183, 0.7093], ["N", 0.4553, 0.4111, 0.1828], ["Al", 0.3394, 0.3259, 0.151], ["N", 0.5725, 0.0611, 0.5894], ["Sr", 0.9288, 0.7873, 0.6628], ["Al", 0.5282, 0.17, 0.5085], ["N", 0.7141, 0.3226, 0.0239], ["O", 0.1229, 0.6311, 0.9074], ["O", 0.6477, 0.241, 0.4713], ["Sr", 0.2987, 0.6768, 0.0182], ["Sr", 0.7252, 0.816, 0.4467], ["Al", 0.3594, 0.1657, 0.9588], ["Al", 0.1092, 0.015, 0.9372], ["O", 0.6081, 0.5588, 0.0763], ["Sr", 0.5326, 0.7814, 0.1787], ["O", 0.1149, 0.9519, 0.068], ["Sr", 0.9044, 0.5516, 0.488], ["N", 0.1507, 0.6689, 0.1593], ["Sr", 0.5976, 0.268, 0.1564], ["Sr", 0.2042, 0.8613, 0.2151], ["O", 0.2464, 0.669, 0.39], ["O", 0.0979, 0.9971, 0.3068], ["Sr", 0.1562, 0.001, 0.6774], ["Sr", 0.1878, 0.7439, 0.7726], ["O", 0.2281, 0.3879, 0.0733], ["Sr", 0.7598, 0.8836, 0.1992], ["Sr", 0.2039, 0.123, 0.1797], ["Sr", 0.1607, 0.7741, 0.5209], ["Sr", 0.9939, 0.2969, 0.6235], ["Al", 0.7628, 0.3158, 0.427], ["Sr", 0.0014, 0.1555, 0.3835], ["O", 0.5796, 0.9053, 0.331], ["O", 0.052, 0.784, 0.3314], ["O", 0.0706, 0.3767, 0.8204], ["O", 0.4475, 0.1346, 0.3895], ["Sr", 0.6819, 0.6586, 0.6787], ["O", 0.4282, 0.6309, 0.1707], ["Al", 0.0146, 0.9119, 0.3797], ["Sr", 0.5619, 0.3855, 0.8988], ["O", 0.3827, 0.2016, 0.102], ["O", 0.9883, 0.0952, 0.9379], ["Sr", 0.4713, 0.0387, 0.2207], ["O", 0.3373, 0.4595, 0.4506], ["O", 0.8301, 0.2211, 0.3522], ["O", 0.4607, 0.0717, 0.9298], ["Sr", 0.9562, 0.0432, 0.1287], ["Sr", 0.0993, 0.3703, 0.2683], ["O", 0.2736, 0.2947, 0.2692], ["N", 0.8733, 0.9647, 0.3722], ["Sr", 0.1648, 0.504, 0.5062], ["N", 0.0696, 0.6269, 0.6292], ["Sr", 0.548, 0.6675, 0.9033], ["O", 0.4626, 0.2716, 0.5758], ["O", 0.6437, 0.5254, 0.8047], ["O", 0.6474, 0.8152, 0.0226], ["O", 0.0522, 0.5594, 0.347], ["O", 0.7385, 0.7151, 0.2801], ["Sr", 0.6407, 0.5555, 0.2881], ["Sr", 0.7468, 0.1472, 0.6385], ["Sr", 0.0001, 0.5424, 0.7803], ["Sr", 0.0812, 0.5197, 0.0507], ["O", 0.411, 0.5268, 0.9633], ["Al", 0.4077, 0.8074, 0.7095], ["N", 0.2977, 0.8723, 0.6345], ["Sr", 0.7069, 0.078, 0.3637], ["O", 0.8433, 0.912, 0.0235], ["O", 0.3744, 0.8889, 0.1345], ["Sr", 0.7683, 0.5198, 0.9965], ["Sr", 0.4548, 0.9333, 0.4974], ["Sr", 0.3383, 0.9323, 0.9438], ["O", 0.5737, 0.5372, 0.4726], ["Sr", 0.2976, 0.2698, 0.4606], ["N", 0.3804, 0.764, 0.8469], ["N", 0.7844, 0.7862, 0.8161]]}, "run_times": ["r²SCAN and HSE06 on the channel's crystal in our DFT code (8 atoms): 8 s on 16 vCPUs (Intel Xeon).", "melt, quench and vibrations of the glass with PET-MAD, 6 runs (108 atoms): 1,659 to 2,059 s each on 4 vCPUs (AMD EPYC).", "r²SCAN relaxation of the glass in our DFT code, 5 runs (108 atoms): 147 to 1,600 s each on 16 vCPUs (AMD EPYC, Intel Xeon).", "levels of the glass in our DFT code, once with HSE06 and twice with dielectric-dependent PBE0, 5 runs (108 atoms): 513 to 756 s each on 16 vCPUs (Intel Xeon).", "r²SCAN relaxation of the glass in our DFT code, with no result: 1,129 s on 16 vCPUs (Intel Xeon).", "melt and quench of the insulator on the channel with PET-MAD, 10 runs (280 atoms): 734 to 1,917 s each on 16 vCPUs (AMD EPYC, Intel Xeon).", "r²SCAN relaxation of the stack in our DFT code, 10 runs (376 atoms): 388 to 1,860 s each on 16 vCPUs (Intel Xeon)."]}